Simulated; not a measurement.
{"formula": "Hf2GaAl3", "space_group": "R-3m", "property": "electric field gradients and quadrupole couplings", "method": {"name": "r²SCAN", "program": "dft", "known_error": "In our tests on 74 crystals, 83 quadrupole couplings of various elements lay typically 10% from the measured ones, and within 25% four times in five, though small ones can be far off."}, "notes": ["The gradients are for atoms at rest. Vzz is the tensor's principal value of largest size. A coupling is the size of eQVzz/h, for the isotope's tabulated quadrupole moment Q (Stone, IAEA, INDC(NDS)-0833, 2021).", "Spin–orbit coupling is left out, which can move the gradients at and beside Hf. In our tests it moved some heavy elements' by next to nothing, and Bi's in Bi₂Se₃ by over half."], "caution": "Some of these results are doubtful; see the notes after them.", "values": {"sites": {"Hf": {"Vzz_1e21_V_per_m2": -1.34, "asymmetry": 0.0, "isotope": "177Hf", "quadrupole_coupling_size_MHz": 110, "highest_NQR_line_MHz": 23.5}, "Ga": {"Vzz_1e21_V_per_m2": 0.88, "asymmetry": 0.0, "isotope": "69Ga", "quadrupole_coupling_size_MHz": 3.64, "highest_NQR_line_MHz": 1.82}, "Al": {"Vzz_1e21_V_per_m2": 1.1, "asymmetry": 0.36, "Vzz_axis": "towards a neighbouring Ga", "isotope": "27Al", "quadrupole_coupling_size_MHz": 3.88, "highest_NQR_line_MHz": 1.14}}}, "structure": {"cell": {"a": 5.25, "c": 12.732}, "sites": [["Hf", "6c", 0, 0, 0.3763], ["Ga", "3a", 0, 0, 0], ["Al", "9d", 0.5, 0, 0.5]], "relaxed_in": "r²SCAN", "starting_structure": "a calculated one from the Alexandria database"}, "ground_state": {"method": "r²SCAN", "program": "dft", "energy_above_hull_meV_per_atom": 8, "magnetic_order": "none"}, "notes_on_the_results": {"notes": ["By Löwdin's projections, Al's p orbital along the axis of Vzz holds 0.67 electrons, and the two across it 0.81 each on average. These counts move charge from anions to cations, so they compare only between sites with like neighbours, and to about 0.03 electron. In our tests an imbalance of under 0.2 electron followed the gradient poorly.", "At Hf and Ga, a coarser mesh of k-points may change the gradient by up to a quarter, or by 0.04 × 10²¹ V/m² where it is small."]}, "run_times": {"this_property": ["r²SCAN single point with electric field gradients (6 atoms, 16×16×16 k-mesh): 11 s on 16 vCPUs (AMD EPYC).", "r²SCAN single point with electric field gradients (6 atoms, 12×12×12 k-mesh): 19 s on 4 vCPUs (AMD EPYC).", "r²SCAN single point (6 atoms, 1,024 k-points): 14 s on 4 vCPUs (AMD EPYC).", "Together these used 5.1 vCPU-minutes."]}}